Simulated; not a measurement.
{"formula": "Co2TiSn", "space_group": "Fm-3m", "property": "relaxed structure and formation energy", "method": {"name": "r²SCAN", "program": "dft", "known_error": "On magnetic metals in our tests, it missed measured formation enthalpies by 0.08 eV per atom and volumes by 2% on average."}, "notes": ["A learned potential took the relaxation's first steps, and DFT finished it. No distortion of lower symmetry was looked for, except any that an order of spins or orbitals brings, so the crystal may be unstable against one.", "The values with spin–orbit coupling rest on a further run, with no atom moved and the spins started along c. All the others leave it out.", "The hull is built from a list of measured and predicted phases of these elements, in the same method. Most of those were relaxed by a learned potential and then loosely by DFT, which in a few left the potential's cell as it was.", "In our tests the cohesive energies of 22 transition metals missed by 0.4 eV per atom on average, and a compound carries its elements' errors in proportion.", "The states at the Fermi level are averaged over about 0.1 eV.", "Our list of phases has no other structure of this formula, so none was compared.", "r²SCAN puts the magnetic metals Cr, Fe and Co too low in energy beside many of their compounds, so one that has been made can seem unstable, most of all where that element is among its competing phases. In our tests, the formation energies of CoSb, Co₂P, Zr₂Co, HfCo₂, FeGe, FeSi and Cr₃Si lay about 0.1 to 0.2 eV per atom above measured ones, but those of Pt's alloys with Cr or Fe (CrPt₃, FePt, FePt₃ and Fe₃Pt) lay about as far below. r²SCAN puts grey tin, the reference for Sn, about 0.1 eV per atom too far below white tin, the metal (against the real difference in Mehl et al., arXiv:2010.07168). So a metal's formation energy can be about 0.1 eV too high for each Sn atom, as our fit to measured intermetallics also finds, with a wide scatter. That changes its energy above the hull only where elemental Sn is a competing phase.", "r²SCAN can give a metal moments that are too large, or that the real one lacks, and can choose the wrong order."], "structure": {"cell": {"a": 6.056}, "sites": [["Co", "8c", 0.25, 0.25, 0.25], ["Ti", "4a", 0, 0, 0], ["Sn", "4b", 0.5, 0.5, 0.5]], "relaxed_in": "r²SCAN", "before_relaxation": {"source": "a measured one from the Crystallography Open Database", "space_group": "Fm-3m", "cell": {"a": 6.076}, "sites": [["Co", "8c", 0.25, 0.25, 0.25], ["Ti", "4a", 0, 0, 0], ["Sn", "4b", 0.5, 0.5, 0.5]]}}, "values": {"formation_energy_eV_per_atom": -0.373, "energy_above_hull_meV_per_atom": 0, "cohesive_energy_eV_per_atom": 4.72, "band_gap_eV": 0.0, "states_at_fermi_level_per_eV_per_atom": 0.21, "unenhanced_sommerfeld_coefficient_mJ_per_K2_per_mol_of_atoms": 0.5, "density_g_per_cm3": 8.5, "volume_Å3_per_atom": 13.88, "magnetic_order": "ferromagnetic", "kind_of_order_is_decided_in_this_method": true, "net_moment_μB_per_formula_unit": 2.0, "formation_energy_with_spin_orbit_eV_per_atom": -0.372, "band_gap_with_spin_orbit_eV": 0.0, "states_at_fermi_level_with_spin_orbit_per_eV_per_atom": 0.21, "dimensions_of_bonding": 3, "is_polar": false, "nearest_neighbours_Å": {"Co–Sn": 2.62, "Co–Ti": 2.62}, "neighbours": {"Co": "4 Sn at 2.62 Å, 4 Ti at 2.62 Å and 6 Co at 3.03 Å", "Ti": "8 Co at 2.62 Å and 6 Sn at 3.03 Å", "Sn": "8 Co at 2.62 Å and 6 Ti at 3.03 Å"}, "lowest_mixture_of_other_formulas": [{"formula": "Ti2Co3Sn2", "space_group": "R3m", "share_of_atoms": 0.875, "formation_energy_eV_per_atom": -0.349, "structure_is_from": "the Materials Project"}, {"formula": "Co", "share_of_atoms": 0.125}], "energy_above_that_mixture_meV_per_atom": -68}, "measured": ["Measured at an unlisted temperature: a = 6.076 Å (Journal of Magnetism and Magnetic Materials 30, 374, 1983; COD 1525529). The relaxed volume is 1.0% smaller.", "The measured enthalpy of formation is −0.398 ± 0.021 eV per atom, at 298 K, by direct synthesis calorimetry, taken here to be of the form with space group Fm-3m (Yin et al., 2013).", "The measured magnetic order is ferromagnetic, down to 5 K, by SQUID magnetometry, on a polycrystal (Majumdar et al., arXiv:cond-mat/0506126, 2005).", "The measured net moment is 1.97 μB per formula unit, at 5 K, by SQUID magnetometry, on a polycrystal (Barth et al., arXiv:0907.3562, 2009).", "The measured Curie temperature is 355 K, by SQUID magnetometry, on a polycrystal (Barth et al., arXiv:0907.3562, 2009).", "A measured enthalpy of formation is usually for about 298 K, and from the elements in their standard states. It includes zero-point motion and the heat that the compound and its elements take up from 0 K, which a calculated formation energy leaves out.", "A real order can be non-collinear, or repeat over a longer distance than any of the few arrangements that are calculated.", "A measured moment includes the orbital part, which a calculation without spin–orbit coupling leaves out.", "Measured: density 8.49 g/cm³ (AlCu2Mn type, X-ray density).", "Measured: formation enthalpy -154 kJ/mol (powder, 298 K, high-temperature direct synthesis calorimetry).", "Measured: formation enthalpy -154 kJ/mol, or -0.398 eV/atom (powder, 298 K, high-temperature direct synthesis calorimetry).", "Measured: saturation moment per atom 0.49 μB.", "Measured: saturation moment per atom 0.472 μB (Heusler, L2_1).", "Measured: volume 13.91 Å³/atom (diffraction).", "Measured: volume 14.02 Å³/atom (diffraction)."], "notes_on_the_results": {"notes": ["The formation energy is relative to ferromagnetic fcc Co (lower in r²SCAN than its usual form), ω-Ti (lower in r²SCAN than its usual form) and grey Sn.", "The relaxed crystal is itself among the listed phases, one from the Materials Project, and the Materials Project or the COD lists a sample in its space group.", "Its electrons could fill whole bands, but these overlap the next by at least 0.88 eV."]}, "run_times": {"relaxation_and_ground_state": ["r²SCAN single point, 10 runs: from 1 s (4 atoms, 9×9×9 k-mesh, light settings) to 61 s (8 atoms, 768 k-points, spin-polarised) on 4 vCPUs (AMD EPYC), summing to 2.5 min.", "r²SCAN single point, 3 runs (spin-polarised): from 8 s (8 atoms, 864 k-points) to 32 s (16 atoms, 256 k-points, light settings) on 16 vCPUs (AMD EPYC), summing to 62 s.", "r²SCAN relaxation (4 atoms, 9×9×9 k-mesh, spin-polarised, 4 steps): 31 s on 4 vCPUs (AMD EPYC).", "r²SCAN relaxation, 4 runs (spin-polarised): from 17 s (8 atoms, 360 k-points, 5 steps) to 53 s (8 atoms, 392 k-points, 6 steps) on 16 vCPUs (AMD EPYC), summing to 2.4 min.", "r²SCAN single point with band energies, 3 runs (4 atoms, 16×16×16 k-mesh, spin-polarised): from 41 s (bands at 11 k-points) to 62 s (bands at 6 k-points) on 4 vCPUs, summing to 2.5 min.", "r²SCAN single point with density of states (4 atoms, 14×14×14 k-mesh, spin-polarised): 33 s on 4 vCPUs (Intel Xeon 6975P-C).", "r²SCAN+SOC single point with density of states (4 atoms, 14×14×14 k-mesh): 3.8 min on 4 vCPUs (Intel Xeon 6975P-C).", "Together these used 94 vCPU-minutes."]}}